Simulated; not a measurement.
{"title": "Later ligand exchange, on hydroxylated α-Al₂O₃(0001), with 15.3 bridging OH per nm²: first ZrCp(NMe₂)₃ binds at O–H and loses NMe₂ as HNMe₂; and in this step the grafted group loses NMe₂ as HNMe₂ to another O–H", "sort": "later ligand exchange", "process": "Steps of this sort occur in a precursor's half-cycle of atomic layer deposition. These molecules and this surface are one of many combinations that were calculated for comparison, and need not be a working process.", "equation": "O–H* + O–Zr(C₅H₅)(NMe₂)₂* → (O)₂Zr(C₅H₅)(NMe₂)* + HNMe₂", "notation": "A star marks what is bound to the surface. The atoms before a grafted atom count the surface's hydrogens that its ligands have taken, and it may be bonded to more. Cp is cyclopentadienyl and NMe₂ is dimethylamido.", "surface": "hydroxylated α-Al₂O₃(0001), with 15.3 bridging OH per nm², carrying the product of O–H* + ZrCp(NMe₂)₃ → O–Zr(C₅H₅)(NMe₂)₂* + HNMe₂. Its Zr atom is bonded to one O and two OH of the face's own", "molecules": ["ZrCp(NMe₂)₃, (cyclopentadienyl)tris(dimethylamido)zirconium", "HNMe₂, dimethylamine"], "series": [{"series": "on several surfaces: first ZrCp(NMe₂)₃ binds at X–H and loses NMe₂ as HNMe₂; and in this step the grafted group loses NMe₂ as HNMe₂ to another X–H", "what_changes": "the surface", "here": "hydroxylated α-Al₂O₃(0001), with 15.3 bridging OH per nm²"}, {"series": "on hydroxylated α-Al₂O₃(0001), with 15.3 bridging OH per nm²: first M(C₅H₅)(NMe₂)₃ binds at O–H and loses NMe₂ as HNMe₂; and in this step the grafted group loses NMe₂ as HNMe₂ to another O–H", "what_changes": "the central atom M", "here": "Zr"}, {"series": "on hydroxylated α-Al₂O₃(0001), with 15.3 bridging OH per nm²: first a precursor of Zr binds at O–H and loses NMe₂ as HNMe₂; and in this step the grafted group loses NMe₂ as HNMe₂ to another O–H", "what_changes": "the rest of the precursor", "here": "ZrCp(NMe₂)₃"}, {"series": "on hydroxylated α-Al₂O₃(0001), with 15.3 bridging OH per nm²: ZrCp(NMe₂)₃ loses one NMe₂ after another, the first as it arrives from the gas", "what_changes": "the number of ligands already lost", "here": 1}], "method": {"slab": "The slab was cut from the bulk crystal, with 4 Al–O₃–Al layers, of which the lowest is held. Each outer Al was replaced by three H. Its back is bare and relaxed. The cell has r²SCAN+rVV10's own lattice constants. For this record DFT relaxed all but the 35 held atoms of the slab's 182 (Al₄₉ZrC₉H₃₇N₂O₈₄), in a periodic cell of 12.58 by 12.58 Å at 120° (1.37 nm²) that is 25 Å high.", "dft": "Plane-wave PAW DFT in our DFT code, with a cutoff of 540 eV (around which the plane waves fade out), the Γ point alone, Gaussian smearing of 0.01 eV and a dipole correction. Each gas is one molecule in a box, at the same cutoff. Structures were converged on r²SCAN+rVV10's own forces, to 0.03 eV/Å unless a doubt says otherwise, by our optimiser, in which a learned potential only chooses the next point. Each energy is then a single point with a search for lower electronic states, magnetic ones included. The values in HSE06-D3(BJ), rev-vdW-DF2, RPBE and ωB97M-V are such single points on r²SCAN+rVV10's structures, and not those methods' own minima or saddles. RPBE has no dispersion term, so can put a state that dispersion binds, as it does a large adsorbed molecule, far too high.", "search": "Paths were searched with the potential PET-MAD (PET-MAD-S 1.6, learned from r²SCAN without spin), with D3(BJ) added. From 20 choices of reacting atoms it relaxed 201 poses with the bonds half made, tried to climb from 32 of them to saddles, and drove the bonds from 20 other starts, and found 38 paths, repeats included. The choices were of these sorts: at an OH bonded to two Al and one Zr, with that group's own hydrogen; at an OH bonded to two Al, with that group's own hydrogen; at an OH bonded to two Al and one Zr, with the proton of a neighbour, an OH bonded to two Al; at an OH bonded to two Al, with the proton of a neighbour, an OH bonded to two Al; at an OH bonded to two Al and one Zr, with the proton of a neighbour, an OH bonded to two Al and one Zr. A second learned potential made 171 further searches for saddles. 3 of the lowest paths were then tried in DFT. The record gives one that runs downhill from the gas if there is one, and otherwise the lowest, preferring those without side reactions. A lower path, or another reaction altogether, may exist.", "zero_point_terms": "They are harmonic, from the vibrations of 18 atoms at and around the reacting bonds, with all the others held. Each is for r²SCAN+rVV10's own states, and needn't suit a method whose value is between others.", "warnings": "The optimiser's points go through the program's interface for dynamics, which can warn of a trajectory's energy whenever the search jumps to an unrelated structure. A real change of electronic state at a given structure shows against its single point, and is then listed as a doubt."}, "known_errors": ["This sort of step missed our check against measurements. Against 4 measured apparent activation energies, of silanes with silica's OH and of water with Al–CH₃, with zero-point terms added, r²SCAN+rVV10 was off by 0.27 eV on average (31% of their mean size), and too low in 2. On the same structures the error was 0.26 eV (30%) in HSE06-D3(BJ), 0.28 eV (33%) in rev-vdW-DF2, 0.48 eV (56%) in RPBE. Of 5 differences over 0.3 eV between those cases, r²SCAN+rVV10 had the right sign in 3, and was off by 0.45 eV (55%) on average. One reference was measured in supercritical CO₂, and one is our slope through two measured rates. No barrier of a metal precursor, or on a nitride, was checked. As a rough test of energies, one molecule's ligand exchanges in r²SCAN+rVV10 released this share of a whole cycle's measured heat, which includes the film's condensation: 72% for Al₂O₃.", "In 97 random steps of this kind, searched with one potential, a second search with twice the tries found a path more than 0.1 eV lower, or one with no barrier, in 16, where barriers averaged 0.9 eV. Three slower ones hadn't ended, and neither search can find a mechanism that wasn't among its routes.", "On our structures, mostly of non-metals, VASP's single points repeated 133 of r²SCAN+rVV10's barriers to 0.008 eV on average (1% of their mean size), and 159 reaction energies to 0.012 eV (1%). A finer k-mesh moved such values by under 0.01 eV on average (under 1%), and by 0.17 eV at most.", "Energies are electronic ones, extrapolated to no smearing, with no zero-point, thermal or entropy terms and no spin–orbit coupling. They hold for this slab and coverage, and the slab's size wasn't varied for this case."], "reacting_bonds": {"site_and_mechanism": "at an OH bonded to two Al and one Zr, with the proton of a neighbour, an OH bonded to two Al", "bonds_to_form": ["H134–N166"], "bonds_to_break": ["O113–H134"], "pairs_that_the_search_drew_together": ["H140–O113"], "bonds_free_to_break_or_stay": ["Zr154–N166", "O121–H140"]}, "outcome": "No barrier was found along this path. DFT followed it downhill to the reacted state. It starts 0.09 eV below the surface before the step. That took a rough scan of the bonds' lengths out of a shallow minimum, which rose by no more than 0.01 eV. The path's largest rise is from the path's end to the products apart.", "values": [{"quantity": "barrier from the path's start to its end", "definition": "No saddle was found, in r²SCAN+rVV10. The other methods didn't test that.", "eV": {"r²SCAN+rVV10": 0.0}}, {"quantity": "largest rise", "definition": "Each method's own largest rise from one state to a later one, between the reactants and the products, among the states that it calculated. In r²SCAN+rVV10 it's from the path's end to the products apart.", "eV": {"r²SCAN+rVV10": 0.57, "HSE06-D3(BJ)": 0.49, "rev-vdW-DF2": 0.53, "RPBE": 0.0, "ωB97M-V": 0.57}, "agreement": "The slab's 4 methods with dispersion span 0.08 eV, or 14% of r²SCAN+rVV10's value.", "zero_point_term_to_add_eV": {"r²SCAN+rVV10": -0.07}}, {"quantity": "reaction energy", "definition": "The energy of the products apart less that of the surface before the step. It's negative where the step releases energy. The surface after was relaxed from this path's end, and may not be in its lowest form.", "eV": {"r²SCAN+rVV10": 0.27, "HSE06-D3(BJ)": 0.19, "rev-vdW-DF2": 0.15, "RPBE": -1.02, "ωB97M-V": 0.29}, "agreement": "The slab's 4 methods with dispersion agree on the sign, and span 0.14 eV, or 52% of r²SCAN+rVV10's value. RPBE, without dispersion, has the opposite sign to r²SCAN+rVV10.", "zero_point_term_to_add_eV": {"r²SCAN+rVV10": -0.02}}, {"quantity": "reaction energy to the lowest product found", "definition": "The same equation's energy, to the lowest product of a separate search over sites and conformers, which a learned potential proposed and DFT relaxed. No path to that product was calculated. This case's series take this value. Its route or site, before it relaxed: at an OH bonded to two Al, with that group's own hydrogen. In it O133 is bonded to Al107, Zr154 and Al105.", "eV": {"r²SCAN+rVV10": 0.01, "HSE06-D3(BJ)": -0.04, "rev-vdW-DF2": -0.12, "RPBE": -1.26, "ωB97M-V": 0.07}, "agreement": "The slab's 4 methods with dispersion disagree on the sign, and span 0.19 eV."}, {"quantity": "reaction energy before anything leaves", "definition": "The energy of the path's end less that of the surface before the step.", "eV": {"r²SCAN+rVV10": -0.31, "HSE06-D3(BJ)": -0.3, "rev-vdW-DF2": -0.38, "RPBE": -0.35, "ωB97M-V": -0.28}, "agreement": "The slab's 4 methods with dispersion agree on the sign, and span 0.10 eV, or 32% of r²SCAN+rVV10's value. RPBE, without dispersion, has the same sign as r²SCAN+rVV10.", "zero_point_term_to_add_eV": {"r²SCAN+rVV10": 0.06}}, {"quantity": "desorption energy of what leaves", "definition": "The energy of the products apart less that of the path's end. It includes the surface's relaxation afterwards, and no barrier to it was searched for.", "eV": {"r²SCAN+rVV10": 0.57, "HSE06-D3(BJ)": 0.49, "rev-vdW-DF2": 0.53, "RPBE": -0.68, "ωB97M-V": 0.57}, "agreement": "The slab's 4 methods with dispersion agree on the sign, and span 0.08 eV, or 14% of r²SCAN+rVV10's value. RPBE, without dispersion, has the opposite sign to r²SCAN+rVV10.", "zero_point_term_to_add_eV": {"r²SCAN+rVV10": -0.07}}], "states": {"about": "All of these are r²SCAN+rVV10's, unless a key names another method. An atom's number is its place in the cell, and a bonded neighbour is any atom within about 1.3 times the sum of the covalent radii, which at a saddle can be a mere contact. Energies count from the surface before the step, with any arriving gas far away. Stiff vibrations are the harmonic ones above 1300 cm⁻¹, of the atoms around the reacting bonds alone. A slab's gap and edges are those of the whole thin slab at its k-points, surface states and underside included, so they aren't the material's own. Where a molecule has no bound empty level, its LUMO is a state of its box. The dipole is the whole cell's, and is positive where its positive end is on top.", "in_order": [{"state": "the surface before the step", "is": "a minimum", "energy_eV": 0.0, "lengths_Å": {"H134–N166": 2.42, "O113–H134": 0.96, "H140–O113": 1.93, "Zr154–N166": 2.18, "O121–H140": 0.97}, "bonded_neighbours_Å": {"O113": "H134 0.96, Al109 1.84, Al99 1.98", "O121": "H140 0.97, Al107 1.88, Al100 1.98, Zr154 2.46", "H134": "O113 0.96", "H140": "O121 0.97", "Zr154": "O114 2.08, O128 2.38, O121 2.46, N166 2.18, N175 2.19, C159 2.58, C158 2.60, C157 2.60, C155 2.61, C156 2.62", "N166": "C167 1.44, C165 1.44, Zr154 2.18"}, "bader_charges_e": {"O113": -1.44, "O121": -1.47, "H134": 0.59, "H140": 0.61, "Zr154": 2.47, "N166": -1.23}, "gap_eV": {"r²SCAN+rVV10": 2.93, "HSE06-D3(BJ)": 3.89}, "band_edges_from_the_vacuum_eV": {"r²SCAN+rVV10": {"highest_filled": -4.42, "lowest_empty": -1.49}, "HSE06-D3(BJ)": {"highest_filled": -4.98, "lowest_empty": -1.1}}, "dipole_e_Å": 0.39}, {"state": "the path's start", "is": "a minimum", "energy_eV": -0.09, "lengths_Å": {"H134–N166": 1.62, "O113–H134": 1.04, "H140–O113": 1.82, "Zr154–N166": 2.31, "O121–H140": 0.98}, "bonded_neighbours_Å": {"O113": "H134 1.04, Al109 1.82, Al99 1.98", "O121": "H140 0.98, Al107 1.89, Al100 1.98, Zr154 2.42", "H134": "O113 1.04", "H140": "O121 0.98", "Zr154": "O114 2.06, O128 2.29, O121 2.42, N175 2.18, N166 2.31, C159 2.57, C158 2.58, C157 2.59, C156 2.60, C155 2.60", "N166": "C165 1.46, C167 1.46, Zr154 2.31"}, "bader_charges_e": {"O113": -1.51, "O121": -1.47, "H134": 0.6, "H140": 0.6, "Zr154": 2.47, "N166": -1.2}, "gap_eV": {"r²SCAN+rVV10": 3.27, "HSE06-D3(BJ)": 4.28}, "dipole_e_Å": 0.47}, {"state": "the path's end", "is": "a minimum", "energy_eV": -0.31, "lengths_Å": {"H134–N166": 1.06, "O113–H134": 1.62, "H140–O113": 1.74, "Zr154–N166": 2.48, "O121–H140": 1.0}, "bonded_neighbours_Å": {"O113": "Al109 1.77, Al99 1.90", "O121": "H140 1.00, Al107 1.92, Al100 2.00, Zr154 2.38", "H134": "N166 1.06", "H140": "O121 1.00", "Zr154": "O114 2.00, O128 2.26, O121 2.38, N175 2.17, N166 2.48, C159 2.57, C155 2.59, C158 2.60, C156 2.60, C157 2.61", "N166": "H134 1.06, C167 1.47, C165 1.47, Zr154 2.48"}, "bader_charges_e": {"O113": -1.59, "O121": -1.48, "H134": 0.49, "H140": 0.61, "Zr154": 2.47, "N166": -1.16}, "gap_eV": {"r²SCAN+rVV10": 3.18, "HSE06-D3(BJ)": 4.15}, "dipole_e_Å": 0.82}, {"state": "the surface after the step", "is": "a minimum", "lengths_Å": {"H140–O113": 0.97, "O121–H140": 1.92}, "stiff_vibrations_per_cm": [3631], "bonded_neighbours_Å": {"O113": "H140 0.97, Al109 1.81, Al99 1.95", "O121": "Al107 1.86, Al100 1.99, Zr154 2.10", "H140": "O113 0.97", "Zr154": "O114 1.94, O121 2.10, O128 2.28, N175 2.15, C155 2.58, C159 2.59, C158 2.59, C156 2.59, C157 2.60"}, "bader_charges_e": {"O113": -1.48, "O121": -1.54, "H140": 0.58, "Zr154": 2.47}, "gap_eV": {"r²SCAN+rVV10": 3.04, "HSE06-D3(BJ)": 4.01}, "band_edges_from_the_vacuum_eV": {"r²SCAN+rVV10": {"highest_filled": -4.63, "lowest_empty": -1.59}, "HSE06-D3(BJ)": {"highest_filled": -5.19, "lowest_empty": -1.18}}, "dipole_e_Å": 0.49}, {"state": "the leaving gas", "is": "a molecule of C₂H₇N", "lengths_Å": {"H134–N166": 1.01}, "bonded_neighbours_Å": {"H134": "N166 1.01", "N166": "H134 1.01, C167 1.45, C165 1.45"}, "bader_charges_e": {"H134": 0.34, "N166": -1.03}, "homo_lumo_gap_eV": {"r²SCAN+rVV10": 5.14, "HSE06-D3(BJ)": 5.59}}]}, "structures": {"about": "Positions in Å of the reacting groups and the atoms that hold them, with the vacuum along +z. The slab is periodic in its plane, so two bonded atoms may be printed a cell apart. The minima and saddles are r²SCAN+rVV10's.", "the path's start": "Al99 2.67 0.52 11.43; Al100 1.80 5.25 11.32; Al107 -0.89 4.67 11.72; Al109 3.58 3.10 11.71; O113 2.35 2.10 12.60; O121 0.71 4.30 12.67; H134 2.37 2.40 13.59; H140 1.08 3.40 12.62; Zr154 1.96 5.46 14.39; C165 0.82 2.52 15.30; N166 2.05 3.21 14.95; C167 3.07 2.73 15.88; H168 0.90 1.44 15.09; H169 0.56 2.60 16.37; H170 -0.02 2.89 14.72; H171 3.06 1.63 15.92; H172 4.07 3.02 15.57; H173 2.92 3.09 16.91", "the path's end": "Al99 2.65 0.56 11.46; Al100 1.81 5.24 11.29; Al107 -0.87 4.66 11.73; Al109 3.53 3.05 11.74; O113 2.31 2.06 12.57; O121 0.75 4.28 12.68; H134 2.29 2.69 14.06; H140 1.16 3.37 12.60; Zr154 1.94 5.51 14.33; C165 0.79 2.46 15.36; N166 2.05 3.13 15.00; C167 3.08 2.66 15.94; H168 0.84 1.39 15.14; H169 0.57 2.58 16.42; H170 -0.04 2.88 14.78; H171 2.99 1.58 16.10; H172 4.07 2.85 15.54; H173 2.99 3.16 16.90"}, "run_times": ["search for the lowest product with the learned potential PET-MAD and D3(BJ), 2 runs (182 to 192 atoms): 633 to 701 s each on 16 vCPUs (Intel Xeon).", "first guesses at the step's saddles with the learned potential PET-MAD and D3(BJ), 2 runs (182 to 192 atoms): 735 to 1,395 s each on 16 vCPUs (AMD EPYC, Intel Xeon).", "relaxations with a learned potential, and not DFT, 2 runs (172 to 182 atoms): 24 to 66 s each on one shared H100.", "checks of the proposed structures with the learned potential PET-MAD and D3(BJ), 3 runs (182 to 192 atoms): 100 to 260 s each on 8 vCPUs (Intel Xeon).", "r²SCAN+rVV10 relaxation in our DFT code, with the learned potential PET-MAD choosing the steps, 12 runs (154 to 182 atoms): 34 to 287 s each on 16 vCPUs (AMD EPYC, Intel Xeon).", "r²SCAN+rVV10 single point in our DFT code, with a search for lower electronic states, 16 runs (154 to 182 atoms): 48 to 264 s each on 16 vCPUs (AMD EPYC, Intel Xeon, Intel Xeon 6975P-C).", "r²SCAN+rVV10 relaxation of a molecule in our DFT code, with the learned potential PET-MAD choosing the steps (38 atoms): 38 s on 16 vCPUs (AMD EPYC).", "r²SCAN+rVV10 single point of a molecule in our DFT code, with a search for lower electronic states (38 atoms): 39 s on 16 vCPUs (AMD EPYC).", "search for the step's paths with the learned potential PET-MAD and D3(BJ) (182 atoms): 8,553 s on 16 vCPUs (AMD EPYC).", "searches for saddles and their ends with a learned potential, and not DFT, 3 runs (182 atoms): 15 to 345 s each on one shared H100.", "turning groups about their bonds, with no energies: 5 s on 4 vCPUs (Intel Xeon).", "r²SCAN+rVV10 search for saddles and their ends in our DFT code, with the learned potential PET-MAD choosing the steps (182 atoms): 2,173 s on 16 vCPUs (AMD EPYC).", "r²SCAN+rVV10 relaxation of a molecule in our DFT code, with the learned potential PET-MAD choosing the steps, 2 runs (10 atoms): 24 to 40 s each on 8 vCPUs (AMD EPYC, Intel Xeon).", "r²SCAN+rVV10 single point of a molecule in our DFT code, with a search for lower electronic states, 2 runs (10 atoms): 23 to 65 s each on 8 vCPUs (AMD EPYC, Intel Xeon).", "rev-vdW-DF2 single point in our DFT code, with a search for lower electronic states, 2 runs (172 to 182 atoms): 48 to 70 s each on 16 vCPUs (AMD EPYC, Intel Xeon).", "RPBE single point in our DFT code, with a search for lower electronic states, 2 runs (172 to 182 atoms): 39 s each on 16 vCPUs (AMD EPYC, Intel Xeon).", "HSE06-D3(BJ) single point in our DFT code, with a search for lower electronic states, 2 runs (172 to 182 atoms): 16 to 24 s each on one H100.", "ωB97M-V single point in our DFT code, with a search for lower electronic states, 2 runs (172 to 182 atoms): 26 to 27 s each on one H100.", "rev-vdW-DF2 single point of a molecule in our DFT code, with a search for lower electronic states (10 atoms): 22 s on 8 vCPUs (AMD EPYC).", "RPBE single point of a molecule in our DFT code, with a search for lower electronic states (10 atoms): 13 s on 8 vCPUs (AMD EPYC).", "HSE06-D3(BJ) single point of a molecule in our DFT code, with a search for lower electronic states (10 atoms): 27 s on 8 vCPUs (AMD EPYC).", "ωB97M-V single point of a molecule in our DFT code, with a search for lower electronic states (10 atoms): 137 s on 8 vCPUs (Intel Xeon).", "rev-vdW-DF2 single points on 3 structures in our DFT code, with a search for lower electronic states (182 atoms): 349 s on 16 vCPUs (Intel Xeon).", "RPBE single points on 3 structures in our DFT code, with a search for lower electronic states (182 atoms): 108 s on 16 vCPUs (AMD EPYC).", "HSE06-D3(BJ) single points on 3 structures in our DFT code, with a search for lower electronic states (182 atoms): 66 s on one H100.", "ωB97M-V single points on 3 structures in our DFT code, with a search for lower electronic states (182 atoms): 84 s on one H100.", "r²SCAN+rVV10 force constants by finite differences in our DFT code, 4 runs (172 to 182 atoms): 428 to 1,456 s each on 16 vCPUs (AMD EPYC, Intel Xeon 6975P-C).", "r²SCAN+rVV10 force constants by finite differences in our DFT code (10 atoms): 250 s on 8 vCPUs (AMD EPYC 9755)."]}